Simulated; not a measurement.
{"formula": "CuAuAl2Te4", "space_group": "Pmn2_1", "property": "refractive index and optical absorption", "method": {"name": "r²SCAN+rVV10 by independent particles, moved to HSE06's gap, without excitons, local fields, phonons or spin–orbit coupling", "program": "dft", "known_error": "In our tests on 54 crystals with direct gaps over 1.2 eV, it missed the refractive index measured below the gap by 3% on average, while Abbe numbers were about a quarter too high, and absorption near the edge was often only half the measured."}, "notes": ["If p, d or f levels of Au and Te form a band edge, spin–orbit coupling mixes them, which can shrink the spread between polarisations.", "The onsets share the error of HSE06's gap. In our tests on 80 compounds of Cu or Ag, HSE06 missed the measured gap by 0.35 eV on average, and was usually too narrow.", "The remaining notes are on the crystal's structure and ground state.", "r²SCAN+rVV10 puts Cu's and Ag's filled d levels too high, so such a compound's gap is typically 0.6 to 1.1 eV too narrow, and can close.", "With spin–orbit coupling a gap in r²SCAN+rVV10 is usually too narrow, so it needn't be nearer the real one than the gap without."], "caution": "Some of these results are doubtful; see the notes after them.", "values": {"refractive_index_at_long_wavelengths": 2.93, "electronic_permittivity": 8.58, "refractive_index_at_589_nm": 3.34, "refractive_index_at_589_nm_by_polarisation": {"along a": 3.22, "along b": 3.37, "along c": 3.42}, "birefringence_at_long_wavelengths": 0.1, "birefringence_at_589_nm": 0.205, "abbe_number": null, "onset_of_direct_absorption_at_1_per_μm_eV": 1.78, "onset_above_band_gap_eV": 0.33, "onset_of_direct_absorption_at_10_per_μm_eV": 2.75, "direct_absorption_at_589_nm_per_μm": 3.3, "efficiency_of_an_ideal_solar_cell_0.5_μm_thick_by_direct_absorption_percent": 24.7}, "structure": {"cell": {"a": 8.511, "b": 7.453, "c": 7.118}, "sites": [["Cu", "2a", 0, 0.1782, 0], ["Au", "2a", 0, 0.8231, 0.4884], ["Al", "4b", 0.2493, 0.3393, 0.5106], ["Te", "2a", 0, 0.1682, 0.6412], ["Te", "2a", 0, 0.8488, 0.1133], ["Te", "4b", 0.24, 0.3331, 0.14]], "relaxed_in": "r²SCAN+rVV10", "starting_structure": "a calculated one from the Alexandria database"}, "ground_state": {"method": "r²SCAN+rVV10", "program": "dft", "energy_above_hull_meV_per_atom": 35, "magnetic_order": "none"}, "notes_on_the_results": {"notes": ["Every transition is moved up by 0.44 eV, which makes the least direct gap 1.45 eV, as in HSE06. That is also its band gap.", "The transition across r²SCAN+rVV10's least direct gap, at Γ, is allowed: its Kane energy 2|p|²/m is 1.63 eV, as a mean over polarisations (4.9 along a, 0.00 along b and 0.00 along c).", "Direct absorption that is under 1 per μm, but can still matter in a thick piece, begins at the least direct gap of 1.45 eV.", "Some polarisation reaches 1 per μm at 1.49 eV, and at 1.82 eV all of them do, a spread of 0.32 eV. By axis, it is first reached at 1.49 eV along a, 1.82 eV along b and 1.81 eV along c.", "Up to 8 eV, the mean ε₂, smoothed by 0.1 eV, has a peak of 13 at 4.3 eV.", "Light of 589 nm lies above the direct gap, so the index there is the real part of a complex one, which we haven't tested and which can change fast with the wavelength. The mean index rises by 0.2663 from 656 to 486 nm, for an Abbe number of 8.8, which doesn't count, since the crystal absorbs at or near those wavelengths.", "Sunlight (AM1.5G) offers 31.0 mA/cm² above the band gap of 1.45 eV, of which a film 500 nm thick on a mirror, with no reflection at its front, absorbs 23.4. With only the radiative loss of a perfect absorber with that gap, a film's efficiency would be 24.7%.", "Spin–orbit coupling, which is left out, narrows the least direct gap by 0.15 eV, and may move the onsets by as much."]}, "run_times": {"this_property": ["HSE06 single point with band energies (16 atoms, 36 k-points, bands at 5 k-points): 61 s on 16 vCPUs (AMD EPYC).", "r²SCAN+rVV10 single point with independent-particle optics (16 atoms, 36 k-points, 18-point k-mesh for the optics, 189 bands, k·p interpolation between the k-points): 2.2 min on 4 vCPUs (Intel Xeon).", "r²SCAN+rVV10 single point with independent-particle optics (16 atoms, 36 k-points, 1 k-point for the optics, 25 empty bands): 82 s on 4 vCPUs (Intel Xeon).", "Together these used 31 vCPU-minutes."]}}